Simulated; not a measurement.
{"formula": "Hf2TeS6", "space_group": "C2/m", "property": "point defect", "of": {"defect": "Cl on S's site", "site": ["S", "4i", 0.4932, 0, 0.7389]}, "method": {"name": "HSE06 supercell at one k-point, with the atoms held where r²SCAN+rVV10 left them after a search in PBEsol, and corrected for its size", "program": "VASP 6.6.1, with our DFT code for the band gap and the permittivities, and pydefect 0.10.1 for the correction"}, "notes": ["Charges from +1 to −1 were calculated, in a supercell of 54 atoms whose images lie 11.0 Å apart. There, at one mean-value k-point, away from Γ, VASP relaxed 13 defect structures with PBEsol, and then, with r²SCAN+rVV10, the best at each charge that the defect held. A relaxation stops, often at its first step in the second functional, once it is predicted to gain under 4 meV more in the first or 8 meV in the second, and that gain is counted. One that runs out of steps may have up to 50 meV left. The size correction (after Kumagai and Oba) uses a static permittivity of 5 to 137 by axis. Of three sites it is on the one that is lowest at a charge of +1, by 0.00 and 0.15 eV in PBEsol. Its other charges were started only there, and on another site its levels may differ.", "VASP then ran HSE06 on three of the defect's structures and on the perfect cell, with the atoms held. Those are the states that were stable in r²SCAN or might become so, and the hybrid hasn't tested any other charge. The valence-band top is the perfect cell's highest level, moved by r²SCAN's step from its k-point to the true top, and the gap of 1.8 eV is HSE06's by our DFT code. These values leave out spin–orbit coupling, which hardly changes the ground state's gap.", "Only the nearest neighbours are listed, so longer bonds may be left out.", "The remaining notes are on the crystal's structure and ground state.", "The gap in r²SCAN+rVV10 is typically 20 to 30% too narrow, by our tests."], "structure": {"cell": {"a": 16.123, "b": 3.676, "c": 7.354, "beta": 102.36}, "sites": [["Hf", "4i", 0.3307, 0, 0.6625], ["Te", "2a", 0, 0, 0], ["S", "4i", 0.1673, 0, 0.0951], ["S", "4i", 0.1698, 0, 0.5785], ["S", "4i", 0.4932, 0, 0.7389]], "relaxed_in": "r²SCAN+rVV10", "starting_structure": "a calculated one from the Alexandria database"}, "values": {"host_band_gap_eV": 1.75, "stable_charges": [1, -1], "transition_levels": [{"charges": "+1/-1", "above_valence_band_eV": 1.48, "below_conduction_band_eV": 0.28}]}, "ground_state": {"method": "r²SCAN+rVV10", "program": "our DFT code", "energy_above_hull_meV_per_atom": 71, "magnetic_order": "none"}, "notes_on_the_results": {"notes": ["As the Fermi level rises through the gap, the defect's charge goes from +1 to −1. (+1/−1) lies 1.48 eV above the valence-band top and 0.28 eV below the conduction-band bottom. It takes more than one electron at once (negative U), and there the charge 0 lies 0.17 eV higher.", "Counting from the valence-band top, the study from r²SCAN+rVV10's energies, in the same gap, has (+1/−1) at 1.35 eV.", "At a charge of +1, it has 1 Hf at 2.53 Å and 2 Te at 2.94 Å, where S had 1 Hf at 2.56 Å and 2 Te at 2.64 Å. At a charge of −1, it has 1 Hf at 2.44 Å, where S had 1 Hf at 2.56 Å and 2 Te at 2.64 Å (of which 2 Te are now 3.12 to 3.36 Å away), and lies 0.8 Å off the site."], "on_the_method": {"known_error": "Twenty donors' levels were 0.13 eV from measured ones on average, but the eight deeper than 0.1 eV were 0.3 off and the worst 1.2."}}, "run_times": {"this_property": ["Our DFT code, r²SCAN single point, 2 runs (9 atoms): 9 s (36 k-points) and 13 s (200 k-points) on 4 vCPUs (AMD EPYC).", "Our DFT code, r²SCAN single point with band energies, 3 runs (9 atoms, 36 k-points): from 11 s (bands at 25 k-points) to 22 s (bands at 110 k-points) on 4 vCPUs (AMD EPYC), summing to 48 s.", "Our DFT code, HSE06 single point with band energies (9 atoms, 80 k-points, bands at 4 k-points): 97 s on 16 vCPUs (AMD EPYC).", "Our DFT code, r²SCAN single point with band energies (9 atoms, 96 k-points, bands at 4 k-points): 18 s on 4 vCPUs (Intel Xeon).", "Our DFT code, r²SCAN DFPT Γ-point phonons, permittivity and Born charges with their ground state (9 atoms, 80 k-points, further k-points of its own for the field's response): 38 s on 16 vCPUs (AMD EPYC).", "Our DFT code, r²SCAN DFPT Γ-point phonons with their ground state (9 atoms, 288 k-points): 74 s on 16 vCPUs (Intel Xeon).", "pydefect, finite-size charge corrections, 15 runs: 3 to 4 s each on 4 vCPUs (AMD EPYC), summing to 54 s.", "Its runs, timed or not, include those on the perfect crystal, and the semilocal search for the defect's structures."]}}